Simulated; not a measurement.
{"formula": "Ca4Ag3", "space_group": "R-3m", "property": "plasma frequency and Fermi velocity", "method": {"name": "r²SCAN", "program": "The DFT code and BoltzTraP2 26.3.1", "known_error": "In our tests on 28 metals, its plasma frequencies missed the measured ones by 13% in the median and were mostly too high, most of all in the magnets Fe and FeSn, at 1.7 and 2.6 times the measured."}, "notes": ["BoltzTraP2 interpolated the bands from 290 irreducible k-points. The sums over the Fermi surface are at 300 K, without spin–orbit coupling. The plasma frequency is Drude's, unscreened. All electrons are taken to have one mean free path λ, which isn't calculated. Correlations that make electrons heavier are left out."], "structure": {"cell": {"a": 5.202, "c": 25.407}, "sites": [["Ca", "6c", 0, 0, 0.1254], ["Ca", "6c", 0, 0, 0.3757], ["Ag", "3a", 0, 0, 0], ["Ag", "6c", 0, 0, 0.2518]], "relaxed_in": "r²SCAN", "starting_structure": "a calculated one from the Alexandria database"}, "values": {"plasma_frequency_eV": 3.73, "rms_fermi_velocity_1e5_m_per_s": 3.88, "resistivity_times_mean_free_path_1e-16_ohm_m2": 17.0, "lowest_plasma_frequency_eV": 3.56, "highest_plasma_frequency_eV": 3.82, "resistivity_times_mean_free_path_along_best_axis_1e-16_ohm_m2": 16.2, "resistivity_times_mean_free_path_along_worst_axis_1e-16_ohm_m2": 18.8}, "ground_state": {"method": "r²SCAN", "program": "dft", "energy_above_hull_meV_per_atom": 64, "magnetic_order": "none"}, "notes_on_the_results": {"notes": ["The plasma frequency is 3.82 eV in the ab plane and 3.56 along c, with a root mean square of 3.73. On their own k-mesh, these sums have 1.00 states per eV and atom at the Fermi level.", "The resistivity times λ is 16.2 × 10⁻¹⁶ Ω m² in the ab plane and 18.8 along c, with a harmonic mean of 17.0."]}, "run_times": {"this_property": ["r²SCAN single point with band energies, 2 runs (7 atoms, 256 k-points): 13 s (bands at 48 k-points) and 22 s (bands at 132 k-points) on 4 vCPUs (AMD EPYC).", "r²SCAN single point with band energies, 3 runs (7 atoms, 256 k-points): from 10 s (bands at 290 k-points) to 13 s (bands at 320 k-points) on 16 vCPUs (AMD EPYC), summing to 33 s.", "BoltzTraP2, band interpolation and Boltzmann transport, 3 runs (7 atoms, 5 bands): from 4 s (132 irreducible k-points) to 5 s (48 irreducible k-points) on 4 vCPUs (AMD EPYC), summing to 13 s.", "Together these used 12 vCPU-minutes."]}}